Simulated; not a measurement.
{"formula": "La3AlTiSe7", "space_group": "P6_3", "property": "band gap and magnetic moments under pressure", "method": {"name": "r²SCAN+rVV10, from cells of slightly less and more volume with the shape and atoms relaxed, at 0 K", "program": "dft", "known_error": "In our tests of r²SCAN on nine mostly stiff crystals without moments, the gap's dE/d ln V was on average 1.0 eV from the measured one and its dE/dP 7 meV per GPa, though a soft crystal's error per GPa can be many times that, and those tests say nothing of a magnet's slopes."}, "notes": ["The remaining notes are on the crystal's structure and ground state.", "r²SCAN+rVV10 can choose the wrong magnetic order, or give one to a crystal that really has none."], "caution": "Some of these results are doubtful; see the notes after them.", "structure": {"cell": {"a": 10.405, "c": 6.571}, "sites": [["La", "6c", 0.1603, 0.3776, 0], ["Al", "2b", "1/3", "2/3", 0.419], ["Ti", "2a", 0, 0, 0.3238], ["Se", "2b", "1/3", "2/3", 0.7788], ["Se", "6c", 0.0897, 0.5639, 0.2805], ["Se", "6c", 0.1016, 0.2351, 0.5757]], "relaxed_in": "r²SCAN+rVV10", "starting_structure": "a guess, made by putting other elements into another crystal's structure, and relaxing or resizing it with learned potentials"}, "values": {"gap_slope_with_pressure_meV_per_GPa": -17.5, "gap_slope_with_log_volume_eV": 0.91, "least_direct_gap_slope_with_log_volume_eV": 0.79, "log_moment_slope_with_log_volume": 0.04, "hydrostatic_bulk_modulus_GPa": 52.1}, "ground_state": {"method": "r²SCAN+rVV10", "program": "dft", "energy_above_hull_meV_per_atom": 0, "band_gap_eV": 0.27, "magnetic_order": "ferromagnetic", "kind_of_order_is_decided_in_this_method": false}, "notes_on_the_results": {"notes": ["With 1% less and more volume (steps of 0.01 in ln V), and the shape and atoms relaxed, in the same magnetic order, the pressure changes by +0.53 and −0.51 GPa, which is a bulk modulus of 52.1 GPa. Each 1% of volume changes a by 0.37% and c by 0.25%.", "The r²SCAN+rVV10 gap changes by −9 meV when squeezed and by +9 meV when stretched, so dE/d ln V is 0.91 eV and dE/dP is −17.5 meV per GPa.", "The least direct gap changes by −8 meV when squeezed and by +8 meV when stretched, so its dE/d ln V is 0.79 eV and its dE/dP is −15.2 meV per GPa.", "The integral of the spin density's size, which is 0.18 μB per atom, changes by −0.04% when squeezed and by +0.04% when stretched, so d ln m/d ln V is 0.04. The net moment doesn't change.", "A slope of under 1 eV in the volume is within the method's error, so even its sign is unsure.", "The remaining notes are on the crystal's structure and ground state.", "The crystal's relaxation began in space group P3 with 24 atoms in the primitive cell, and ended within 0.03 Å of the higher symmetry of space group P6_3.", "The magnetic order is undecided, since the lowest states are too close to rank with confidence.", "A distortion to a lower symmetry strains the crystal by up to 0.5% and shifts atoms by up to 0.05 Å, which is averaged out in the structure that is given.", "Calculated moments can open a gap as narrow as this crystal's in one that is really a metal, as r²SCAN's do in TaSe₂, though a real gap may also be wider."]}, "run_times": {"this_property": ["r²SCAN+rVV10 relaxation in a fixed cell, 9 runs (24 atoms, 72 k-points, spin-polarised): from 84 s (1 step) to 5.5 min (5 steps) on 16 vCPUs (AMD EPYC), summing to 29 min.", "r²SCAN+rVV10 single point with band energies, 3 runs (24 atoms, 72 k-points, bands at 96 k-points, spin-polarised): 2.5 to 3.0 min each on 16 vCPUs (AMD EPYC), summing to 8.2 min.", "Together these used 10 vCPU-hours."]}}